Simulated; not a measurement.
{"series": "A molecule breaks one of a surface atom's bonds (the etchant: HCl; the proton's relay: none; the surface: Si(100)-(2×1), with one OH and one H on each dimer, and every OH on the same side of the row; the site: 1; the atom's end groups: (OH); the atom's bonds to the solid: 3; the kind of bond: one to the solid)", "what_changes": "the bond", "about": "These values are gathered from the members' own records, and the series may have further members that aren't given here. A pair of members is compared in the methods that have both. The methods disagree on it if two put it in opposite orders, each by more than any stated margin, and it's otherwise too close to tell if one is within that margin. Signs are counted likewise. A percentage is null where the mean size is within the margin. Agreement between methods doesn't show that they're right.", "quantities": [{"quantity": "the barrier from the lowest earlier minimum on the surface to the saddle, in eV", "methods_and_checks": ["Plane-wave PAW DFT on slabs in the DFT code, with no zero-point terms. A learned potential proposed the structures, r²SCAN+rVV10 converged them, and any other method is a single point on those. Where 17 saddles from the same search were set against experiments, mostly for small molecules on silicon and metals, r²SCAN+rVV10's energy from the gas was off by 0.38 eV on average (70% of their mean size), and too low in 16. Against seven measured activation energies of eliminations from silanes, halodisilanes and germanes in the gas, r²SCAN+rVV10 with zero-point terms was off by 0.18 eV on average (8%), and missed our mark on the changes between like reactions (0.28 eV off, or about 100% of their mean size). On those molecules ωB97M-V (7%) and CCSD(T) (5%) met our marks. The highest step of one atom's removal didn't predict the measured activation energies of eight whole etches of Si and SiO₂, and missed our mark. Three of those, all by halogens or their atoms, had a stage for which no path to a stable product was found, and the other five were off by 0.8 eV on average (about 80%). RPBE has no dispersion term, so can put a state that dispersion binds, as it does a large adsorbed molecule, far too high. The methods' agreement is therefore also counted without it. A value “on a cluster” is a hybrid's on the slab, corrected to the named method on a cluster that is cut from it, and so isn't independent of that hybrid's."], "members": [{"member": "to *Si (a back bond)", "r²SCAN+rVV10": 1.03, "CCSD(T) on a cluster": 1.28, "HSE06-D3(BJ)": 1.15, "rev-vdW-DF2": 0.99, "RPBE": 1.19, "ωB97M-V": 1.23}, {"member": "to *SiH (a dimer bond)", "r²SCAN+rVV10": 1.0, "CCSD(T) on a cluster": 1.25, "HSE06-D3(BJ)": 1.14, "rev-vdW-DF2": 0.96, "RPBE": 1.18, "ωB97M-V": 1.22}], "agreement": {"margin": 0.03, "all methods but CCSD(T) on a cluster and RPBE": {"on_each_member's_sign": {"agree": 2, "disagree": 0}, "on_each_pair's_order": {"agree": 0, "disagree": 0, "too_close_to_tell": 1}}, "all methods": {"on_each_member's_sign": {"agree": 2, "disagree": 0}, "on_each_pair's_order": {"agree": 0, "disagree": 0, "too_close_to_tell": 1}}, "HSE06-D3(BJ) against r²SCAN+rVV10": {"on_each_member's_sign": {"agree": 2, "disagree": 0}, "on_each_pair's_order": {"agree": 0, "disagree": 0, "too_close_to_tell": 1}, "mean_difference": 0.13, "mean_absolute_difference_as_percent_of_the_mean_size": 12.8, "mean_absolute_difference_in_changes_between_members_as_percent_of_their_mean_size": 66.7}, "rev-vdW-DF2 against r²SCAN+rVV10": {"on_each_member's_sign": {"agree": 2, "disagree": 0}, "on_each_pair's_order": {"agree": 0, "disagree": 0, "too_close_to_tell": 1}, "mean_difference": -0.04, "mean_absolute_difference_as_percent_of_the_mean_size": 3.9, "mean_absolute_difference_in_changes_between_members_as_percent_of_their_mean_size": 0.0}, "ωB97M-V against r²SCAN+rVV10": {"on_each_member's_sign": {"agree": 2, "disagree": 0}, "on_each_pair's_order": {"agree": 0, "disagree": 0, "too_close_to_tell": 1}, "mean_difference": 0.21, "mean_absolute_difference_as_percent_of_the_mean_size": 20.7, "mean_absolute_difference_in_changes_between_members_as_percent_of_their_mean_size": 66.7}, "CCSD(T) on a cluster against r²SCAN+rVV10": {"on_each_member's_sign": {"agree": 2, "disagree": 0}, "on_each_pair's_order": {"agree": 0, "disagree": 0, "too_close_to_tell": 1}, "mean_difference": 0.25, "mean_absolute_difference_as_percent_of_the_mean_size": 24.6, "mean_absolute_difference_in_changes_between_members_as_percent_of_their_mean_size": 0.0}, "RPBE against r²SCAN+rVV10": {"on_each_member's_sign": {"agree": 2, "disagree": 0}, "on_each_pair's_order": {"agree": 0, "disagree": 0, "too_close_to_tell": 1}, "mean_difference": 0.17, "mean_absolute_difference_as_percent_of_the_mean_size": 16.7, "mean_absolute_difference_in_changes_between_members_as_percent_of_their_mean_size": 66.7}}}, {"quantity": "the largest rise on the whole way from the reactants to the products, any desorption included, in eV", "methods_and_checks": ["Plane-wave PAW DFT on slabs in the DFT code, with no zero-point terms. A learned potential proposed the structures, r²SCAN+rVV10 converged them, and any other method is a single point on those. Where 17 saddles from the same search were set against experiments, mostly for small molecules on silicon and metals, r²SCAN+rVV10's energy from the gas was off by 0.38 eV on average (70% of their mean size), and too low in 16. Against seven measured activation energies of eliminations from silanes, halodisilanes and germanes in the gas, r²SCAN+rVV10 with zero-point terms was off by 0.18 eV on average (8%), and missed our mark on the changes between like reactions (0.28 eV off, or about 100% of their mean size). On those molecules ωB97M-V (7%) and CCSD(T) (5%) met our marks. The highest step of one atom's removal didn't predict the measured activation energies of eight whole etches of Si and SiO₂, and missed our mark. Three of those, all by halogens or their atoms, had a stage for which no path to a stable product was found, and the other five were off by 0.8 eV on average (about 80%). RPBE has no dispersion term, so can put a state that dispersion binds, as it does a large adsorbed molecule, far too high. The methods' agreement is therefore also counted without it. A value “on a cluster” is a hybrid's on the slab, corrected to the named method on a cluster that is cut from it, and so isn't independent of that hybrid's."], "members": [{"member": "to *Si (a back bond)", "r²SCAN+rVV10": 1.03, "CCSD(T) on a cluster": 1.28, "HSE06-D3(BJ)": 1.15, "rev-vdW-DF2": 0.99, "RPBE": 1.19, "ωB97M-V": 1.23}, {"member": "to *SiH (a dimer bond)", "r²SCAN+rVV10": 1.0, "CCSD(T) on a cluster": 1.25, "HSE06-D3(BJ)": 1.14, "rev-vdW-DF2": 0.96, "RPBE": 1.18, "ωB97M-V": 1.22}], "agreement": {"margin": 0.03, "all methods but CCSD(T) on a cluster and RPBE": {"on_each_member's_sign": {"agree": 2, "disagree": 0}, "on_each_pair's_order": {"agree": 0, "disagree": 0, "too_close_to_tell": 1}}, "all methods": {"on_each_member's_sign": {"agree": 2, "disagree": 0}, "on_each_pair's_order": {"agree": 0, "disagree": 0, "too_close_to_tell": 1}}, "HSE06-D3(BJ) against r²SCAN+rVV10": {"on_each_member's_sign": {"agree": 2, "disagree": 0}, "on_each_pair's_order": {"agree": 0, "disagree": 0, "too_close_to_tell": 1}, "mean_difference": 0.13, "mean_absolute_difference_as_percent_of_the_mean_size": 12.8, "mean_absolute_difference_in_changes_between_members_as_percent_of_their_mean_size": 66.7}, "rev-vdW-DF2 against r²SCAN+rVV10": {"on_each_member's_sign": {"agree": 2, "disagree": 0}, "on_each_pair's_order": {"agree": 0, "disagree": 0, "too_close_to_tell": 1}, "mean_difference": -0.04, "mean_absolute_difference_as_percent_of_the_mean_size": 3.9, "mean_absolute_difference_in_changes_between_members_as_percent_of_their_mean_size": 0.0}, "ωB97M-V against r²SCAN+rVV10": {"on_each_member's_sign": {"agree": 2, "disagree": 0}, "on_each_pair's_order": {"agree": 0, "disagree": 0, "too_close_to_tell": 1}, "mean_difference": 0.21, "mean_absolute_difference_as_percent_of_the_mean_size": 20.7, "mean_absolute_difference_in_changes_between_members_as_percent_of_their_mean_size": 66.7}, "CCSD(T) on a cluster against r²SCAN+rVV10": {"on_each_member's_sign": {"agree": 2, "disagree": 0}, "on_each_pair's_order": {"agree": 0, "disagree": 0, "too_close_to_tell": 1}, "mean_difference": 0.25, "mean_absolute_difference_as_percent_of_the_mean_size": 24.6, "mean_absolute_difference_in_changes_between_members_as_percent_of_their_mean_size": 0.0}, "RPBE against r²SCAN+rVV10": {"on_each_member's_sign": {"agree": 2, "disagree": 0}, "on_each_pair's_order": {"agree": 0, "disagree": 0, "too_close_to_tell": 1}, "mean_difference": 0.17, "mean_absolute_difference_as_percent_of_the_mean_size": 16.7, "mean_absolute_difference_in_changes_between_members_as_percent_of_their_mean_size": 66.7}}}, {"quantity": "the saddle's energy from the gas, in eV", "methods_and_checks": ["Plane-wave PAW DFT on slabs in the DFT code, with no zero-point terms. A learned potential proposed the structures, r²SCAN+rVV10 converged them, and any other method is a single point on those. Where 17 saddles from the same search were set against experiments, mostly for small molecules on silicon and metals, r²SCAN+rVV10's energy from the gas was off by 0.38 eV on average (70% of their mean size), and too low in 16. Against seven measured activation energies of eliminations from silanes, halodisilanes and germanes in the gas, r²SCAN+rVV10 with zero-point terms was off by 0.18 eV on average (8%), and missed our mark on the changes between like reactions (0.28 eV off, or about 100% of their mean size). On those molecules ωB97M-V (7%) and CCSD(T) (5%) met our marks. The highest step of one atom's removal didn't predict the measured activation energies of eight whole etches of Si and SiO₂, and missed our mark. Three of those, all by halogens or their atoms, had a stage for which no path to a stable product was found, and the other five were off by 0.8 eV on average (about 80%). RPBE has no dispersion term, so can put a state that dispersion binds, as it does a large adsorbed molecule, far too high. The methods' agreement is therefore also counted without it. A value “on a cluster” is a hybrid's on the slab, corrected to the named method on a cluster that is cut from it, and so isn't independent of that hybrid's."], "members": [{"member": "to *Si (a back bond)", "r²SCAN+rVV10": 0.5, "CCSD(T) on a cluster": 0.84, "HSE06-D3(BJ)": 0.61, "rev-vdW-DF2": 0.47, "RPBE": 1.12, "ωB97M-V": 0.77}, {"member": "to *SiH (a dimer bond)", "r²SCAN+rVV10": 0.48, "CCSD(T) on a cluster": 0.83, "HSE06-D3(BJ)": 0.62, "rev-vdW-DF2": 0.45, "RPBE": 1.03, "ωB97M-V": 0.79}], "agreement": {"margin": 0.03, "all methods but CCSD(T) on a cluster and RPBE": {"on_each_member's_sign": {"agree": 2, "disagree": 0}, "on_each_pair's_order": {"agree": 0, "disagree": 0, "too_close_to_tell": 1}}, "all methods": {"on_each_member's_sign": {"agree": 2, "disagree": 0}, "on_each_pair's_order": {"agree": 0, "disagree": 0, "too_close_to_tell": 1}}, "HSE06-D3(BJ) against r²SCAN+rVV10": {"on_each_member's_sign": {"agree": 2, "disagree": 0}, "on_each_pair's_order": {"agree": 0, "disagree": 0, "too_close_to_tell": 1}, "mean_difference": 0.125, "mean_absolute_difference_as_percent_of_the_mean_size": 25.5, "mean_absolute_difference_in_changes_between_members_as_percent_of_their_mean_size": null}, "rev-vdW-DF2 against r²SCAN+rVV10": {"on_each_member's_sign": {"agree": 2, "disagree": 0}, "on_each_pair's_order": {"agree": 0, "disagree": 0, "too_close_to_tell": 1}, "mean_difference": -0.03, "mean_absolute_difference_as_percent_of_the_mean_size": 6.1, "mean_absolute_difference_in_changes_between_members_as_percent_of_their_mean_size": null}, "ωB97M-V against r²SCAN+rVV10": {"on_each_member's_sign": {"agree": 2, "disagree": 0}, "on_each_pair's_order": {"agree": 0, "disagree": 0, "too_close_to_tell": 1}, "mean_difference": 0.29, "mean_absolute_difference_as_percent_of_the_mean_size": 59.2, "mean_absolute_difference_in_changes_between_members_as_percent_of_their_mean_size": null}, "CCSD(T) on a cluster against r²SCAN+rVV10": {"on_each_member's_sign": {"agree": 2, "disagree": 0}, "on_each_pair's_order": {"agree": 0, "disagree": 0, "too_close_to_tell": 1}, "mean_difference": 0.345, "mean_absolute_difference_as_percent_of_the_mean_size": 70.4, "mean_absolute_difference_in_changes_between_members_as_percent_of_their_mean_size": null}, "RPBE against r²SCAN+rVV10": {"on_each_member's_sign": {"agree": 2, "disagree": 0}, "on_each_pair's_order": {"agree": 0, "disagree": 0, "too_close_to_tell": 1}, "mean_difference": 0.585, "mean_absolute_difference_as_percent_of_the_mean_size": 119.4, "mean_absolute_difference_in_changes_between_members_as_percent_of_their_mean_size": null}}}, {"quantity": "the adsorption energy, in eV", "methods_and_checks": ["Plane-wave PAW DFT on slabs in the DFT code, with no zero-point terms. A learned potential proposed the structures, r²SCAN+rVV10 converged them, and any other method is a single point on those. Where 17 saddles from the same search were set against experiments, mostly for small molecules on silicon and metals, r²SCAN+rVV10's energy from the gas was off by 0.38 eV on average (70% of their mean size), and too low in 16. Against seven measured activation energies of eliminations from silanes, halodisilanes and germanes in the gas, r²SCAN+rVV10 with zero-point terms was off by 0.18 eV on average (8%), and missed our mark on the changes between like reactions (0.28 eV off, or about 100% of their mean size). On those molecules ωB97M-V (7%) and CCSD(T) (5%) met our marks. The highest step of one atom's removal didn't predict the measured activation energies of eight whole etches of Si and SiO₂, and missed our mark. Three of those, all by halogens or their atoms, had a stage for which no path to a stable product was found, and the other five were off by 0.8 eV on average (about 80%). RPBE has no dispersion term, so can put a state that dispersion binds, as it does a large adsorbed molecule, far too high. The methods' agreement is therefore also counted without it. A value “on a cluster” is a hybrid's on the slab, corrected to the named method on a cluster that is cut from it, and so isn't independent of that hybrid's."], "members": [{"member": "to *Si (a back bond)", "r²SCAN+rVV10": -0.53, "CCSD(T) on a cluster": -0.44, "HSE06-D3(BJ)": -0.54, "rev-vdW-DF2": -0.52, "RPBE": -0.07, "ωB97M-V": -0.46}, {"member": "to *SiH (a dimer bond)", "r²SCAN+rVV10": -0.52, "CCSD(T) on a cluster": -0.42, "HSE06-D3(BJ)": -0.52, "rev-vdW-DF2": -0.51, "RPBE": -0.15, "ωB97M-V": -0.44}], "agreement": {"margin": 0.03, "all methods but CCSD(T) on a cluster and RPBE": {"on_each_member's_sign": {"agree": 2, "disagree": 0}, "on_each_pair's_order": {"agree": 0, "disagree": 0, "too_close_to_tell": 1}}, "all methods": {"on_each_member's_sign": {"agree": 2, "disagree": 0}, "on_each_pair's_order": {"agree": 0, "disagree": 0, "too_close_to_tell": 1}}, "HSE06-D3(BJ) against r²SCAN+rVV10": {"on_each_member's_sign": {"agree": 2, "disagree": 0}, "on_each_pair's_order": {"agree": 0, "disagree": 0, "too_close_to_tell": 1}, "mean_difference": -0.005, "mean_absolute_difference_as_percent_of_the_mean_size": 1.0, "mean_absolute_difference_in_changes_between_members_as_percent_of_their_mean_size": null}, "rev-vdW-DF2 against r²SCAN+rVV10": {"on_each_member's_sign": {"agree": 2, "disagree": 0}, "on_each_pair's_order": {"agree": 0, "disagree": 0, "too_close_to_tell": 1}, "mean_difference": 0.01, "mean_absolute_difference_as_percent_of_the_mean_size": 1.9, "mean_absolute_difference_in_changes_between_members_as_percent_of_their_mean_size": null}, "ωB97M-V against r²SCAN+rVV10": {"on_each_member's_sign": {"agree": 2, "disagree": 0}, "on_each_pair's_order": {"agree": 0, "disagree": 0, "too_close_to_tell": 1}, "mean_difference": 0.075, "mean_absolute_difference_as_percent_of_the_mean_size": 14.3, "mean_absolute_difference_in_changes_between_members_as_percent_of_their_mean_size": null}, "CCSD(T) on a cluster against r²SCAN+rVV10": {"on_each_member's_sign": {"agree": 2, "disagree": 0}, "on_each_pair's_order": {"agree": 0, "disagree": 0, "too_close_to_tell": 1}, "mean_difference": 0.095, "mean_absolute_difference_as_percent_of_the_mean_size": 18.1, "mean_absolute_difference_in_changes_between_members_as_percent_of_their_mean_size": null}, "RPBE against r²SCAN+rVV10": {"on_each_member's_sign": {"agree": 2, "disagree": 0}, "on_each_pair's_order": {"agree": 0, "disagree": 0, "too_close_to_tell": 1}, "mean_difference": 0.415, "mean_absolute_difference_as_percent_of_the_mean_size": 79.0, "mean_absolute_difference_in_changes_between_members_as_percent_of_their_mean_size": null}}}, {"quantity": "the reaction energy, in eV", "methods_and_checks": ["Plane-wave PAW DFT on slabs in the DFT code, with no zero-point terms. A learned potential proposed the structures, r²SCAN+rVV10 converged them, and any other method is a single point on those. Where 17 saddles from the same search were set against experiments, mostly for small molecules on silicon and metals, r²SCAN+rVV10's energy from the gas was off by 0.38 eV on average (70% of their mean size), and too low in 16. Against seven measured activation energies of eliminations from silanes, halodisilanes and germanes in the gas, r²SCAN+rVV10 with zero-point terms was off by 0.18 eV on average (8%), and missed our mark on the changes between like reactions (0.28 eV off, or about 100% of their mean size). On those molecules ωB97M-V (7%) and CCSD(T) (5%) met our marks. The highest step of one atom's removal didn't predict the measured activation energies of eight whole etches of Si and SiO₂, and missed our mark. Three of those, all by halogens or their atoms, had a stage for which no path to a stable product was found, and the other five were off by 0.8 eV on average (about 80%). RPBE has no dispersion term, so can put a state that dispersion binds, as it does a large adsorbed molecule, far too high. The methods' agreement is therefore also counted without it. A value “on a cluster” is a hybrid's on the slab, corrected to the named method on a cluster that is cut from it, and so isn't independent of that hybrid's."], "members": [{"member": "to *Si (a back bond)", "r²SCAN+rVV10": -0.6, "CCSD(T) on a cluster": -0.53, "HSE06-D3(BJ)": -0.5, "rev-vdW-DF2": -0.53, "RPBE": 0.07, "ωB97M-V": -0.66}, {"member": "to *SiH (a dimer bond)", "note": "It's to the lowest product found. The path's own is -0.97 eV in r²SCAN+rVV10.", "r²SCAN+rVV10": -1.05, "CCSD(T) on a cluster": -1.08, "HSE06-D3(BJ)": -1.0, "rev-vdW-DF2": -0.94, "RPBE": -0.28, "ωB97M-V": -1.17}], "agreement": {"margin": 0.03, "all methods but CCSD(T) on a cluster and RPBE": {"on_each_member's_sign": {"agree": 2, "disagree": 0}, "on_each_pair's_order": {"agree": 1, "disagree": 0}}, "all methods": {"on_each_member's_sign": {"agree": 1, "disagree": 1}, "on_each_pair's_order": {"agree": 1, "disagree": 0}}, "HSE06-D3(BJ) against r²SCAN+rVV10": {"on_each_member's_sign": {"agree": 2, "disagree": 0}, "on_each_pair's_order": {"agree": 1, "disagree": 0}, "mean_difference": 0.075, "mean_absolute_difference_as_percent_of_the_mean_size": 9.1, "mean_absolute_difference_in_changes_between_members_as_percent_of_their_mean_size": 11.1}, "rev-vdW-DF2 against r²SCAN+rVV10": {"on_each_member's_sign": {"agree": 2, "disagree": 0}, "on_each_pair's_order": {"agree": 1, "disagree": 0}, "mean_difference": 0.09, "mean_absolute_difference_as_percent_of_the_mean_size": 10.9, "mean_absolute_difference_in_changes_between_members_as_percent_of_their_mean_size": 8.9}, "ωB97M-V against r²SCAN+rVV10": {"on_each_member's_sign": {"agree": 2, "disagree": 0}, "on_each_pair's_order": {"agree": 1, "disagree": 0}, "mean_difference": -0.09, "mean_absolute_difference_as_percent_of_the_mean_size": 10.9, "mean_absolute_difference_in_changes_between_members_as_percent_of_their_mean_size": 13.3}, "CCSD(T) on a cluster against r²SCAN+rVV10": {"on_each_member's_sign": {"agree": 2, "disagree": 0}, "on_each_pair's_order": {"agree": 1, "disagree": 0}, "mean_difference": 0.02, "mean_absolute_difference_as_percent_of_the_mean_size": 6.1, "mean_absolute_difference_in_changes_between_members_as_percent_of_their_mean_size": 22.2}, "RPBE against r²SCAN+rVV10": {"on_each_member's_sign": {"agree": 1, "disagree": 1}, "on_each_pair's_order": {"agree": 1, "disagree": 0}, "mean_difference": 0.72, "mean_absolute_difference_as_percent_of_the_mean_size": 87.3, "mean_absolute_difference_in_changes_between_members_as_percent_of_their_mean_size": 22.2}}}]}